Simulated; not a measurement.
{"formula": "HgCdGeSe4", "space_group": "I-4", "property": "spin–orbit splittings at the band edges", "method": {"name": "r²SCAN with spin–orbit coupling", "program": "dft", "known_error": "In our tests on 11 semiconductors with no atom heavier than tellurium, r²SCAN's split-off energies were typically 5% under the measured ones (in Carrier and Wei, arXiv:cond-mat/0403409), while its gaps are usually too narrow, and its spin splittings have had only one test against measurement (Sakano et al., arXiv:1205.3005)."}, "notes": ["The bands, and so the gap, were made self-consistent with spin–orbit coupling, with no atom moved.", "The remaining notes are on the crystal's structure and ground state.", "Without spin–orbit coupling, a narrow gap in r²SCAN+rVV10 of a compound of Sb, Te, Hg or Tl can be too wide as well as too narrow.", "With spin–orbit coupling a gap in r²SCAN+rVV10 is usually too narrow, so it needn't be nearer the real one than the gap without."], "values": {"r²SCAN_gap_without_the_coupling_eV": 1.15, "r²SCAN_gap_with_the_coupling_eV": 1.04, "valence_top_at": "Γ", "conduction_bottom_at": "Γ", "valence_split_off_energy_eV": 0.32, "valence_spin_splitting_meV": 0, "valence_spin_splitting_coefficient_α_eV_Å": 0.06, "conduction_spin_splitting_meV": 0, "conduction_spin_splitting_coefficient_α_eV_Å": 0.09}, "structure": {"cell": {"a": 5.714, "c": 11.306}, "sites": [["Hg", "2a", 0, 0, 0], ["Cd", "2c", 0, 0.5, 0.25], ["Ge", "2d", 0, 0.5, 0.75], ["Se", "8g", 0.1926, 0.2386, 0.6189]], "relaxed_in": "r²SCAN+rVV10", "starting_structure": "a calculated one from the Open Quantum Materials Database"}, "ground_state": {"method": "r²SCAN+rVV10", "program": "dft", "energy_above_hull_meV_per_atom": 0, "magnetic_order": "none"}, "notes_on_the_results": {"notes": ["Without the coupling, the valence edge at Γ has three levels within 113 meV. With it, the second pair of levels there lies 78 meV lower than the first, and the third 377 meV lower. That fits one threefold level which the crystal field has split, with a split-off energy of 324 meV, though the levels' orbitals weren't examined.", "Without the coupling, the conduction edge isn't a threefold level that lies clear of the other bands, so it gets no split-off energy.", "Spins at the valence edge: the band's two branches lie within 1 meV of each other. Near Γ they part by 2αk, with a linear coefficient α of 0.06 eV Å across [0 0 1] and next to nothing along it. The two branches carry next to no spin.", "Spins at the conduction edge: the band's two branches lie within 1 meV of each other. Near Γ they part by 2αk, with a linear coefficient α of 0.09 eV Å across [0 0 1] and next to nothing along it. The spins turn the opposite way to k as k goes round the point, in Dresselhaus's pattern. Their component along any one axis makes up at most 50% of their squared length, with each direction of k weighted by its splitting squared. Rashba's pattern makes up 0% of the spins' squared length, with the same weights."]}, "run_times": {"this_property": ["r²SCAN single point, 2 runs (7 atoms): 10 s (4×4×4 k-mesh) and 17 s (200 k-points) on 4 vCPUs (Intel Xeon).", "r²SCAN single point with band energies, 2 runs (7 atoms, 4×4×4 k-mesh): 11 s (bands at 3 k-points) and 17 s (bands at 62 k-points) on 4 vCPUs (Intel Xeon).", "r²SCAN+SOC single point with band energies (7 atoms, 4×4×4 k-mesh, with a search for the band edges over many further k-points): 24 s on 16 vCPUs (Intel Xeon).", "Together these used 10 vCPU-minutes."]}}